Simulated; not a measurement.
{"formula": "Zr3GeO8", "space_group": "I-42m", "property": "dielectric response", "method": {"name": "r²SCAN perturbation theory, at 0 K", "program": "dft", "known_error": "In our tests against measurements, in r²SCAN, electronic permittivities under 5, in transition metals' compounds, were typically 10% off (4 crystals), and static ones from 20 to 40 were 16% off (20, mostly measured at room temperature)."}, "notes": ["The indices and the reflectance, at normal incidence, hold well below the gap and above the vibrations, and the polarisability is by Clausius and Mossotti's relation. A single permittivity is a mean over directions, and the single index and the reflectance follow from the mean electronic permittivity. The principal indices are listed lowest first, and the birefringence is their spread.", "Tensors have x along a and y in the plane of a and b, and a Born tensor is that of the atom at its site's listed position, with a row for each direction of the field. An element's sites are numbered in the structure's order.", "The listed frequencies are harmonic, at Γ and transverse, with each degenerate set given once. Stability away from Γ wasn't calculated.", "The static permittivity is for a cell that keeps its shape, so it leaves out any part from a piezoelectric strain.", "The remaining notes are on the crystal's structure and ground state.", "The gap in r²SCAN is typically 20 to 30% too narrow, by our tests."], "structure": {"cell": {"a": 5.015, "c": 10.493}, "sites": [["Zr", "2a", 0, 0, 0], ["Zr", "4d", 0, 0.5, 0.25], ["Ge", "2b", 0, 0, 0.5], ["O", "8i", 0.1961, 0.1961, 0.1598], ["O", "8i", 0.2132, 0.2132, 0.4113]], "relaxed_in": "r²SCAN", "starting_structure": "a measured one from the Crystallography Open Database"}, "values": {"static_permittivity": 23.1, "electronic_permittivity": 4.79, "ionic_permittivity": 18.3, "refractive_index": 2.19, "principal_refractive_indices": [2.131, 2.216, 2.216], "birefringence": 0.085, "reflectance_below_the_gap": 0.139, "electronic_polarisability_Å3_per_formula_unit": 17.6, "static_permittivity_tensor": [[26.7, 0, 0], [0, 26.7, 0], [0, 0, 15.9]], "electronic_permittivity_tensor": [[4.91, 0, 0], [0, 4.91, 0], [0, 0, 4.54]], "born_charges_e": [{"site": "Zr1", "mean": 5.34, "tensor": [[5.06, 0, 0], [0, 5.06, 0], [0, 0, 5.9]]}, {"site": "Zr2", "mean": 5.4, "tensor": [[5.85, 0.03, 0], [-0.03, 5.85, 0], [0, 0, 4.51]]}, {"site": "Ge", "mean": 3.82, "tensor": [[3.96, 0, 0], [0, 3.96, 0], [0, 0, 3.54]]}, {"site": "O1", "mean": -2.7, "tensor": [[-2.82, 0.9, -0.56], [0.9, -2.82, -0.56], [-0.48, -0.48, -2.47]]}, {"site": "O2", "mean": -2.29, "tensor": [[-2.36, -0.42, 0.05], [-0.42, -2.36, 0.05], [0.1, 0.1, -2.15]]}], "infrared_active_frequencies_cm-1": [138, 196, 209, 254, 267, 268, 306, 377, 420, 473, 492, 545, 559, 721, 745], "permittivity_that_each_adds": [6.48, 0.18, 2.1, 1.97, 0.27, 2.34, 0.02, 0.99, 0.64, 1.09, 0.16, 1.82, 0.14, 0.01, 0.06], "other_optical_frequencies_cm-1": [134, 186, 332, 352, 360, 582, 656, 705, 763], "highest_polar_longitudinal_frequency_cm-1": 797}, "ground_state": {"method": "r²SCAN", "program": "dft", "energy_above_hull_meV_per_atom": 2, "magnetic_order": "none"}, "notes_on_the_results": {"notes": ["Of the 18.3 that the ions add to the mean permittivity, 6.48 comes from the vibration at 138 cm⁻¹ (kinetic energy 59% Zr and 36% O), 2.34 from that at 268 cm⁻¹ (84% O and 15% Zr) and 2.10 from that at 209 cm⁻¹ (57% O, 24% Ge and 19% Zr). The polar vibrations' mean frequency, weighted by what each adds and taken over inverse squares, is 195 cm⁻¹.", "The lowest optical vibration's kinetic energy is 86% Zr and 14% O, and the highest one's 100% O."]}, "run_times": {"this_property": ["r²SCAN DFPT Γ-point phonons, permittivity and Born charges with their ground state (12 atoms, 75 k-points, 144-point k-mesh for the field's response in a reduced basis): 1.7 min on 16 vCPUs (AMD EPYC)."]}}